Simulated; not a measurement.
{"formula": "AuRhSe2", "space_group": "R-3m", "property": "infrared spectrum", "method": {"name": "r²SCAN, from the harmonic vibrations at Γ and the Born charges", "program": "dft", "known_error": "In our tests of r²SCAN on 200 measured infrared and Raman lines of 41 crystals, half of the frequencies were within 1.6% and nine in ten within 7%, soft ones worst, but no intensity was compared with a measurement."}, "notes": ["By symmetry, the optical modes are A1g + Eg, seen in Raman spectra alone; and 2A2u + 2Eu, seen in infrared spectra alone.", "Only a few kinds of bond are examined in naming a mode's motion, so it may also stretch others.", "The lines are at their harmonic, transverse frequencies. Stability away from Γ wasn't calculated. Intensities are areas, averaged over directions and for a mole of the formula as it's written. A relative one has the largest as 100, and is null where symmetry forbids the line. Brackets give the direction of the field that is absorbed. Only the main shares of the kinetic energy are given.", "The remaining notes are on the crystal's structure and ground state.", "With spin–orbit coupling a gap in r²SCAN is usually too narrow, so it needn't be nearer the real one than the gap without."], "caution": "Some of these results are doubtful; see the notes after them.", "values": {"infrared_active_lines": 4, "strongest_line_cm-1": 66, "its_intensity_km_per_mol": 16.2, "total_intensity_km_per_mol": 39.2, "highest_polar_longitudinal_frequency_cm-1": 286, "lines": [{"frequency_cm-1": 66, "symmetry": "Eu (⊥ c)", "relative_intensity": 100, "raman_active": false, "kinetic_energy": "Au 57%, Rh 22%, Se 21%"}, {"frequency_cm-1": 167, "symmetry": "A2u (∥ c)", "relative_intensity": 85, "raman_active": false, "kinetic_energy": "Rh 50%, Au 46%"}, {"frequency_cm-1": 180, "symmetry": "Eg", "relative_intensity": null, "raman_active": true, "kinetic_energy": "Se 100%"}, {"frequency_cm-1": 265, "symmetry": "A1g", "relative_intensity": null, "raman_active": true, "kinetic_energy": "Se 100%", "motion": "stretches Au–Se"}, {"frequency_cm-1": 282, "symmetry": "Eu (⊥ c)", "relative_intensity": 0, "raman_active": false, "kinetic_energy": "Rh 56%, Se 44%", "motion": "stretches Rh–Se"}, {"frequency_cm-1": 285, "symmetry": "A2u (∥ c)", "relative_intensity": 56, "raman_active": false, "kinetic_energy": "Se 62%, Rh 27%", "motion": "stretches Rh–Se and Au–Se"}]}, "structure": {"cell": {"a": 3.721, "c": 21.993}, "sites": [["Au", "3a", 0, 0, 0], ["Rh", "3b", 0, 0, 0.5], ["Se", "6c", 0, 0, 0.11]], "relaxed_in": "r²SCAN", "starting_structure": "a calculated one from the Alexandria database"}, "ground_state": {"method": "r²SCAN", "program": "dft", "energy_above_hull_meV_per_atom": 15, "magnetic_order": "none"}, "notes_on_the_results": {"notes": ["The second strongest line, at 167 cm⁻¹, is 85% as strong as the strongest, so a small error could make them change places.", "The Born charges, as means over directions and each element's atoms, are −0.41 for Au, −0.14 for Rh and 0.28 for Se. A line's dipole needn't follow from the mean Born charges, since their principal values run from −0.96 to 0.69 for Au and from −1.37 to 0.47 for Rh.", "Spin–orbit coupling more than halves the gap in r²SCAN, so these values, which leave it out, may be far off.", "The remaining notes are on the crystal's structure and ground state.", "In r²SCAN, a gap as narrow as this crystal's is often half the real one, or less."]}, "run_times": {"this_property": ["r²SCAN DFPT Γ-point phonons, permittivity and Born charges with their ground state (4 atoms, 338 k-points, further k-points of its own for the field's response): 22 s on 16 vCPUs (Intel Xeon)."]}}